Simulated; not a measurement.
{"formula": "MgBe2Te3", "space_group": "Cc", "property": "lattice thermal conductivity", "of": {"temperature_K": 300}, "method": {"name": "the phonons' Boltzmann equation with three-phonon, four-phonon and isotope scattering, and wave-like tunnelling between branches, on forces from r²SCAN+rVV10", "program": "The DFT code, phono3py 4.13 and FourPhonon 1.3, with our own scripts for the force constants", "known_error": "In our test of r²SCAN near 300 K on 44 crystals that are bonded in three dimensions, it lay typically 13% above single crystals' measured values and 50% above polycrystals', and one in ten was off by a factor of 2."}, "notes": ["Mg and Be are ordered here on sites with like surroundings, over which a real sample may mix them at random. The conductivity is the ordered model's. Scattering by disorder is left out, so the disordered alloy's may be several times lower, above all where it mixes unlike masses.", "The conductivity is a mean over directions, for the perfect lattice as it is at 0 K, whether or not that survives to this temperature.", "The force constants were fitted to the forces in 142 randomly displaced supercells, with Born charges found by perturbation theory with r²SCAN.", "The strongest bonds set the cubic forces' share, which says little of a loosely held atom.", "The carriers' medians are weighted by the heat that each mode carries, and that of the free path needn't be the product of the other two. These medians follow whichever modes still carry the heat, so more scattering can raise them.", "Branches are counted from the lowest at each wavevector.", "The phonons' mesh has 810 wavevectors, and a listed mode's share of the heat is that of all its equivalent wavevectors together. The modes nearest Γ also stand for the longer waves that the mesh misses, so their shares, and those of the lowest frequencies, depend on the mesh.", "Tunnelling between branches is in the conductivity, and is left out of the shares of the heat and of the medians.", "The grains' walls are taken to scatter every phonon. The values by axis within one grain have the bulk crystal's tunnelling.", "An element's sites are numbered in the order in which the structure lists them.", "Wavevectors q are in the reciprocal axes of the conventional cell.", "The values leave out spin–orbit coupling.", "The remaining notes are on the crystal's structure and ground state.", "The gap in r²SCAN+rVV10 is typically 20 to 30% too narrow, by our tests.", "With spin–orbit coupling a gap in r²SCAN+rVV10 is usually too narrow, so it needn't be nearer the real one than the gap without."], "values": {"conductivity_W_per_m_K": 15, "conductivity_by_axis_W_per_m_K": {"a": 16, "b": 15, "c": 16}, "isotopically_pure_conductivity_W_per_m_K": 18, "conductivity_in_100_nm_grains_W_per_m_K": 6.9, "conductivity_by_axis_within_one_100_nm_grain_W_per_m_K": {"a": 7.2, "b": 6.3, "c": 7.2}, "frequency_below_which_heat_is_carried_in_100_nm_grains_cm-1": {"50%": 74, "90%": 114}, "percent_of_heat_by_the_lowest_three_branches_in_100_nm_grains": 39, "lattice_thermal_diffusivity_mm2_per_s": 11, "isochoric_heat_capacity_MJ_per_m3_K": 1.41, "heat_carriers": {"median_free_path_nm": 130, "median_speed_km_per_s": 2.1, "median_lifetime_ps": 55, "percent_of_heat_capacity_that_carries_half_the_heat": 1.8}, "frequency_below_which_heat_is_carried_cm-1": {"50%": 47, "90%": 105}, "percent_of_heat_by_frequency_cm-1": {"0 to 20": 11, "20 to 40": 31, "40 to 60": 21, "60 to 80": 9, "80 to 100": 14, "100 to 120": 12, "over 120": 3}, "percent_of_heat_by_branch": {"1": 25, "2": 20, "3": 18, "4": 3, "5": 2, "6": 2, "7 to 36": 30}, "modes_that_carry_the_most_heat": [{"branch": 3, "at": "q = (0, 1/5, 0)", "equivalent_wavevectors": 2, "frequency_cm-1": 24, "speed_km_per_s": 4.4, "lifetime_ps": 220, "percent_of_heat": 1.7}, {"branch": 3, "at": "q = (0, 1/5, 1/9)", "equivalent_wavevectors": 4, "frequency_cm-1": 33, "speed_km_per_s": 4.2, "lifetime_ps": 130, "percent_of_heat": 1.6}, {"branch": 3, "at": "q = (1/9, 1/5, 0)", "equivalent_wavevectors": 4, "frequency_cm-1": 33, "speed_km_per_s": 4.3, "lifetime_ps": 130, "percent_of_heat": 1.6}, {"branch": 1, "at": "q = (1/9, 1/5, 0)", "equivalent_wavevectors": 4, "frequency_cm-1": 17, "speed_km_per_s": 2.6, "lifetime_ps": 320, "percent_of_heat": 1.5}, {"branch": 3, "at": "q = (1/9, 0, 0)", "equivalent_wavevectors": 2, "frequency_cm-1": 25, "speed_km_per_s": 4.6, "lifetime_ps": 150, "percent_of_heat": 1.2}, {"branch": 3, "at": "q = (0, 0, 1/9)", "equivalent_wavevectors": 2, "frequency_cm-1": 26, "speed_km_per_s": 4.6, "lifetime_ps": 150, "percent_of_heat": 1.2}, {"branch": 1, "at": "q = (0, 1/5, 1/9)", "equivalent_wavevectors": 4, "frequency_cm-1": 17, "speed_km_per_s": 2.6, "lifetime_ps": 260, "percent_of_heat": 1.1}, {"branch": 3, "at": "q = (1/9, 1/5, −1/9)", "equivalent_wavevectors": 4, "frequency_cm-1": 38, "speed_km_per_s": 4.4, "lifetime_ps": 80, "percent_of_heat": 1.1}], "heat_capacity_weighted_anharmonic_linewidth_percent_of_frequency": 0.53, "cubic_forces_at_classical_thermal_displacements_percent_of_harmonic": 19, "four_phonon_percent_of_heat_carrying_phonons_scattering": 10, "tunnelling_percent_of_conductivity": 1}, "structure": {"cell": {"a": 7.219, "b": 12.614, "c": 7.152, "beta": 108.58}, "sites": [["Mg", "4a", 0, 0.0862, 0], ["Be", "4a", 0.0011, 0.4165, 0.9937], ["Be", "4a", 0.497, 0.2427, 0.9929], ["Te", "4a", 0.3554, 0.3986, 0.0976], ["Te", "4a", 0.3602, 0.233, 0.6262], ["Te", "4a", 0.4034, 0.08, 0.1295]], "relaxed_in": "r²SCAN+rVV10", "starting_structure": "a calculated one from the Alexandria database"}, "ground_state": {"method": "r²SCAN+rVV10", "program": "dft", "energy_above_hull_meV_per_atom": 45, "magnetic_order": "none"}, "notes_on_the_results": {"notes": ["The conductivity would be 12% higher without four-phonon scattering, and 1% lower in the relaxation-time approximation.", "Our own correction for the longest sound waves, which phono3py's mesh samples poorly, gives 10% of the conductivity.", "By the fitted force constants, the lowest optical mode at Γ is 57 cm⁻¹, moving the atoms mostly along a, with 89% of its kinetic energy on Te (39% on Te3 and 31% on Te1); and the lowest mode of the waves that double the cell, at q = (0, 0, 1/2), is 43 cm⁻¹, moving the atoms mostly along a, with 89% of its kinetic energy on Te (34% on Te1 and 28% on Te2).", "A separate calculation of its harmonic spectrum, by frozen waves, found no imaginary mode at its own wavevectors."]}, "run_times": {"this_property": ["Drawing of randomly displaced supercells: 1 s on 4 vCPUs (AMD EPYC).", "r²SCAN+rVV10 single point, 81 runs: from 13 s (36 atoms, 6 k-points) to 87 s (36 atoms, 24 k-points) on 4 vCPUs, summing to 45 min.", "r²SCAN+rVV10 single point, 50 runs: from 5 s (36 atoms, 6 k-points) to 43 s (60 atoms, 2×2×2 k-mesh) on 16 vCPUs, summing to 12 min.", "r²SCAN+rVV10 single point, 15 runs: from 3 s (60 atoms, 2×2×2 k-mesh) to 4 s (48 atoms, 12 k-points) on one H100 GPU, summing to 46 s.", "r²SCAN DFPT permittivity and Born charges with their ground state (12 atoms, 60 k-points, further k-points of its own for the field's response): 4 s on one H100 GPU.", "phono3py and FourPhonon, phonon Boltzmann transport with three-phonon scattering and randomly sampled four-phonon processes, after a fit of force constants to given forces (12 atoms, 810 three-phonon q-points): 8.5 min on 16 vCPUs (Intel Xeon).", "Together these used 8.5 vCPU-hours and 51 s of an H100."]}}